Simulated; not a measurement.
{"formula": "TiAu2", "space_group": "I4/mmm", "property": "pair of antisites", "of": {"defect": "Au and Ti on each other's sites", "charge": 0}, "method": {"name": "r²SCAN supercell, relaxed in a fixed cell", "program": "dft", "known_error": "It wasn't checked against measurement; in seven tests a larger cell changed it by up to 0.34 eV, and may change it by more where the two atoms aren't neighbours or leave their sites."}, "notes": ["Two nearby atoms of unlike elements, from among Au and Ti, were exchanged in an antiferromagnetic supercell of 48 atoms that repeats every 9.7 Å, and all atoms were relaxed in the fixed cell.", "The values leave out spin–orbit coupling.", "The remaining notes are on the crystal's structure and ground state.", "r²SCAN can give a metal moments that are too large, or that the real one lacks, and can choose the wrong order."], "values": {"energy_to_exchange_two_nearby_atoms_eV": 2.23}, "structure": {"cell": {"a": 3.434, "c": 8.586}, "sites": [["Ti", "2a", 0, 0, 0], ["Au", "4e", 0, 0, 0.3356]], "relaxed_in": "r²SCAN", "starting_structure": "a calculated one from the Materials Project"}, "ground_state": {"method": "r²SCAN", "program": "dft", "energy_above_hull_meV_per_atom": 5, "magnetic_order": "antiferromagnetic"}, "notes_on_the_results": {"notes": ["The cheapest pair is Au–Ti (2.81 Å), whose exchange takes 2.23 eV.", "The mean distance to the atoms that were nearest to each site goes from 2.83 to 2.85 Å with Ti on Au's site (4 Ti and 6 Au, which end at 2.76 to 2.96 Å) and from 2.82 to 2.87 Å with Au on Ti's site (1 Ti and 9 Au, which end at 2.76 to 2.96 Å). The distances that shorten by 0.4 Å or more, to under 3.6 Å, are 2 Au–Au from 3.43 to 3.03 Å.", "The exchanged atoms' moments: Ti +1.2 μB, against +0.6 on its own site. Each is counted in a sphere whose size follows the atom's shortest bond, so part of a change can come from that. It has a net moment of 1.20 μB.", "The swap is set against the supercell relaxed without it, which lies 0.19 eV under the undistorted crystal. A learned potential (PET-OMat) gave DFT its first guesses, and found no other low minimum by pushing the atoms around this pair, leaving aside any in which it goes back. Also relaxed: Au–Ti (2.88 Å), 0.04 eV higher.", "The remaining notes are on the crystal's structure and ground state.", "The crystal lies 5 meV per atom above another structure of this formula, one from our own calculations in space group Cmcm."]}, "run_times": {"this_property": ["The learned potential PET-OMat, relaxations of a supercell with an antisite pair (48 atoms, 2 defect positions): 21 s on 16 vCPUs (Intel Xeon).", "r²SCAN relaxation in a fixed cell, 4 runs (48 atoms, 3×3×3 k-mesh, spin-polarised): from 85 s (4 steps) to 4.8 min (6 steps) on 16 vCPUs (AMD EPYC), summing to 10 min.", "r²SCAN single point, 5 runs (48 atoms, spin-polarised): from 58 s (3×3×3 k-mesh) to 6.7 min (200 k-points) on 16 vCPUs (AMD EPYC), summing to 20 min.", "r²SCAN single point, 2 runs (6 atoms, spin-polarised): 7 s (216 k-points) and 19 s (1,600 k-points) on 4 vCPUs (AMD EPYC).", "Together these used 8.1 vCPU-hours.", "Its runs, timed or not, include those on the perfect crystal."]}}